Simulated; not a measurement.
{"formula": "TlBF4", "space_group": "Pnma", "property": "surface energy and band edges", "of": {"face": "(0 0 1)", "termination": "F, with F at 0.29 Å and Tl at 0.74 Å beneath it as cut"}, "method": {"name": "r²SCAN on a slab, with HSE06 for the band edges that are marked so", "program": "dft", "known_error": "In our tests on ten faces, ionisation energies were on average 0.4 eV off in HSE06 and 0.8 in r²SCAN, and up to 1.1 and 1.7 too low (MgO), and seven faces' affinities 0.3 and 0.4 eV off on average, and up to 0.9 and 1.2; the surface energy is untested."}, "notes": ["The cut breaks 15.7 Tl–F (2.90 to 3.02 Å) bonds per nm², for the two new faces together.", "The slab is bare and stoichiometric. A learned potential (PET-OMat) chose its cut and starting positions, from which r²SCAN relaxed it, with its middle held. A reconstruction may have been missed.", "The remaining notes are on the crystal's structure and ground state.", "Without spin–orbit coupling, the gap in r²SCAN of a halide of Tl or Pb is typically about 10% too narrow.", "With spin–orbit coupling a gap in r²SCAN is usually too narrow, so it needn't be nearer the real one than the gap without."], "caution": "Some of these results are doubtful; see the notes after them.", "values": {"surface_energy_J_per_m2": 0.12, "ionisation_energy_eV": 8.23, "electron_affinity_eV": 2.11, "ionisation_energy_hse06_eV": 8.66, "electron_affinity_hse06_eV": 1.81, "gap_at_face_eV": 6.13, "tensile_surface_stress_averaged_over_directions_N_per_m": 0.2, "outer_atoms_move_out_from_slab_middle_A": {"F": -0.06}}, "structure": {"cell": {"a": 9.136, "b": 5.56, "c": 7.265}, "sites": [["Tl", "4c", 0.1839, 0.25, 0.1653], ["B", "4c", 0.0655, 0.25, 0.6914], ["F", "4c", 0.1807, 0.25, 0.5641], ["F", "4c", 0.4305, 0.25, 0.8968], ["F", "8d", 0.0778, 0.0444, 0.8044]], "relaxed_in": "r²SCAN", "starting_structure": "a measured one from the Crystallography Open Database", "slab": {"atoms": 72, "thickness_A": 21.8, "surface_cell": {"a": 5.56, "b": 9.14, "gamma": 90.0}}}, "ground_state": {"method": "r²SCAN", "program": "dft", "energy_above_hull_meV_per_atom": 0, "magnetic_order": "none"}, "notes_on_the_results": {"notes": ["The face is weakly bound and r²SCAN lacks long-range dispersion forces, so its surface energy may be too low.", "The gap is wider than any in our tests, so the band edges may be off by more than in those.", "The values leave out spin–orbit coupling, which takes the crystal's gap from 6.13 to 5.81 eV, and can move both band edges."]}, "run_times": {"this_property": ["The learned potential PET-OMat, first guess at the structure, which DFT may not use (24 atoms): 18 s on 4 vCPUs (AMD EPYC).", "The learned potential PET-OMat, screening and relaxations of candidate slabs, 5 runs: from 2.2 min (at most 128 atoms, 1 face) to 12 min (at most 128 atoms, 12 faces) on 16 vCPUs (AMD EPYC), summing to 29 min.", "r²SCAN relaxation in a fixed cell, 7 runs (cell with vacuum): from 20 s (48 atoms, 6 k-points, 5 steps) to 56 s (48 atoms, 9 k-points, 13 steps) on 16 vCPUs (AMD EPYC), summing to 3.9 min.", "r²SCAN single point, 8 runs (cell with vacuum): from 13 s (48 atoms, 6 k-points) to 30 s (72 atoms, 8 k-points) on 16 vCPUs (AMD EPYC), summing to 2.6 min.", "r²SCAN single point, 5 runs: from 16 s (24 atoms, 36 k-points) to 30 s (48 atoms, 6 k-points, cell with vacuum) on 4 vCPUs (AMD EPYC), summing to 1.9 min.", "r²SCAN single point with band energies, 3 runs (72 atoms, cell with vacuum): from 37 s (12 k-points, bands at 22 k-points) to 57 s (8 k-points, bands at 18 k-points) on 16 vCPUs (AMD EPYC), summing to 2.3 min.", "r²SCAN single point with band energies, 2 runs (24 atoms, bands at 1 k-point): 11 s (18 k-points) and 12 s (24 k-points) on 4 vCPUs (AMD EPYC).", "HSE06 single point with band energies (24 atoms, 18 k-points, bands at 3 k-points): 19 s on 16 vCPUs (AMD EPYC).", "HSE06 single point, 3 runs (48 atoms, 6 k-points, cell with vacuum): 56 to 90 s each on 16 vCPUs (AMD EPYC), summing to 3.4 min.", "Together these used 11 vCPU-hours.", "These runs were for 4 cuts of its faces together."]}}